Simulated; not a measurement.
{"pair": "C–Na", "atomic_numbers": [6, 11], "series": ["Short-range repulsion between C and another atom", "Short-range repulsion between Na and another atom"], "about": "The energy of two neutral atoms as they're pushed together, over that of the separate atoms in the same method. It sets how an ion scatters and slows in plasma etching, sputtering and implantation. Each value is that of the lowest electronic state found with the nuclei at rest. A real collision can be too fast to stay in that state, and can eject electrons, and in a solid the neighbours change the last few eV.", "method": "All-electron calculations in PySCF, spin-unrestricted, with scalar relativity (spin-free X2C), Gaussian nuclei, density fitting and no spin–orbit coupling. The basis is Dyall's uncontracted all-electron triple-zeta one, to which we added even-tempered diffuse functions, and d and f functions in its gaps. It has no counterpoise correction. Of the functionals, r²SCAN is the main one, and only ωB97M-V has a term for dispersion.", "search": "At each distance r²SCAN searched the spins and the numbers of filled σ, π, δ and φ orbitals, in the like double-zeta basis, with real orbitals and the symmetry C2v. It moved one electron at a time, tried the neighbouring distances' configurations and orbitals, and tried opposite spins on the two atoms. The other methods ranked up to twelve of its configurations within 2 eV of its lowest, in that basis. Its own lowest few and each of theirs were then run in the triple-zeta basis, where each method gives its lowest. They all start from r²SCAN's orbitals, so they can miss a state that it puts higher or lacks, as where Hartree–Fock would part the two spins further, or slide into another of the same symmetry. No solution's stability was tested, so one may be a saddle point, and too high. For each free atom, up to eight within 2 eV were run in every method. A d-block atom was also run from every high-spin filling of its s and d orbitals, and of their hybrids. Under about 100 eV, Hartree–Fock then made a like search of its own for the pair, and gives the lower of its two results. MP2 and CCSD(T) weren't run on that search's states.", "correlated_methods": "CCSD(T) is unrestricted MP2 in the triple-zeta basis, plus the difference between CCSD(T) and MP2 in the double-zeta one, without its highest empty orbitals. For the pair it's the lowest over the configurations that are lowest in r²SCAN, ωB97M-V or MP2. A run with an amplitude over 0.6 has broken down, and isn't counted, for the pair or for an atom. CCSD(T) also needs the same Hartree–Fock determinant in both bases. So under 100 eV it isn't given where a jump in the difference between their MP2 correlation energies suggests otherwise, as at about 0.2% of points. MP2 and CCSD(T) correlate all 17 electrons.", "formulas": "ZBL, Kr–C and Molière aren't calculations of this pair. They're the general screened Coulomb formulas that simulators of sputtering and implantation use, with the last two on Firsov's screening length, as in SDTrimSP's manual (Mutzke et al., report IPP 2019-02).", "numerical_checks": "A sample of 89 pairs was searched again, about twice as widely. Atoms with open d shells are the hardest to search, and there is one such atom in 39 of those pairs, and two in 14. Of the sample's 1845 distances, the second search was over 0.05 eV lower at 5 (at worst by 0.08 eV, for Mg–La at 2.2 Å, or 4% of its energy of 2.11 eV), and the first at 4 (at worst by 0.12 eV, for Br–Zr at 2 Å, or 7.1% of its energy of -1.67 eV). At 24 test geometries of 12 pairs, a much finer grid, exact integrals on the same density, and dropping fewer nearly dependent functions each moved r²SCAN's repulsion by at most 0.004 eV, and at most 0.7%.", "lab_check": "This sort of pair hasn't been checked against measurements, which we have only for pairs of noble gases. Pairs of noble gases missed our check against 26 curves of 14 pairs, which were fitted to the scattering of fast beams between 1954 and 1974, and mostly come from one review (Leonas, Sov. Phys. Usp. 15, 266 (1973)). At the middles of those curves, from 0.4 to 78 eV, r²SCAN's closest approach is off by a mean 5.4% (the mark was 5%, the signed mean is +3.7% and the worst 13%), CCSD(T)'s by 5.4% and the ZBL formula's by 9.7%. In its changes between pairs, of a mean 0.61 Å, r²SCAN is off by 21% (the mark was a third), with the right sign in 219 of the 222 over 0.1 Å.", "free_atoms_in_r²SCAN": {"C": {"spin": 2, "highest_filled_level_eV": -6.57}, "Na": {"spin": 1, "highest_filled_level_eV": -3.11}}, "energies_eV": [{"distance_Å": 0.07, "r²SCAN": 8665.4, "LDA": 8662.3, "PBE0": 8666.4, "ωB97M-V": 8667.8, "Hartree–Fock": 8670.7, "MP2": 8667.4, "CCSD(T)": 8667.6, "ZBL": 8382.0, "Kr–C": 8816.7, "Molière": 8385.5}, {"distance_Å": 0.1, "r²SCAN": 5171.2, "LDA": 5167.0, "PBE0": 5171.7, "ωB97M-V": 5173.3, "Hartree–Fock": 5175.9, "MP2": 5172.7, "CCSD(T)": 5172.9, "ZBL": 4958.0, "Kr–C": 5262.2, "Molière": 5016.7}, {"distance_Å": 0.125, "r²SCAN": 3632.3, "LDA": 3627.9, "PBE0": 3632.4, "ωB97M-V": 3633.6, "Hartree–Fock": 3635.9, "MP2": 3632.9, "CCSD(T)": 3633.1, "ZBL": 3483.4, "Kr–C": 3721.5, "Molière": 3555.2}, {"distance_Å": 0.15, "r²SCAN": 2670.6, "LDA": 2666.2, "PBE0": 2670.4, "ωB97M-V": 2671.5, "Hartree–Fock": 2673.4, "MP2": 2670.7, "CCSD(T)": 2670.8, "ZBL": 2567.5, "Kr–C": 2762.0, "Molière": 2642.7}, {"distance_Å": 0.2, "r²SCAN": 1599.7, "LDA": 1594.9, "PBE0": 1599.1, "ωB97M-V": 1600.0, "Hartree–Fock": 1601.7, "MP2": 1599.3, "CCSD(T)": 1599.2, "ZBL": 1530.0, "Kr–C": 1673.4, "Molière": 1605.2}, {"distance_Å": 0.25, "r²SCAN": 1062.6, "LDA": 1057.7, "PBE0": 1062.2, "ωB97M-V": 1063.1, "Hartree–Fock": 1065.2, "MP2": 1063.2, "CCSD(T)": 1063.2, "ZBL": 987.3, "Kr–C": 1102.0, "Molière": 1061.9}, {"distance_Å": 0.3, "r²SCAN": 739.4, "LDA": 735.1, "PBE0": 739.2, "ωB97M-V": 740.1, "Hartree–Fock": 742.8, "MP2": 740.6, "CCSD(T)": 741.0, "ZBL": 671.5, "Kr–C": 766.3, "Molière": 745.1}, {"distance_Å": 0.35, "r²SCAN": 524.0, "LDA": 520.4, "PBE0": 523.9, "ωB97M-V": 524.6, "Hartree–Fock": 526.8, "MP2": 525.0, "CCSD(T)": 525.4, "ZBL": 474.5, "Kr–C": 553.7, "Molière": 545.9}, {"distance_Å": 0.4, "r²SCAN": 375.3, "LDA": 372.3, "PBE0": 375.1, "ωB97M-V": 375.8, "Hartree–Fock": 377.5, "MP2": 376.0, "CCSD(T)": 376.3, "ZBL": 345.3, "Kr–C": 411.6, "Molière": 413.4}, {"distance_Å": 0.45, "r²SCAN": 271.7, "LDA": 269.1, "PBE0": 271.6, "ωB97M-V": 272.1, "Hartree–Fock": 273.7, "MP2": 272.3, "CCSD(T)": 272.6, "ZBL": 257.3, "Kr–C": 312.8, "Molière": 321.2}, {"distance_Å": 0.5, "r²SCAN": 199.2, "LDA": 196.9, "PBE0": 199.1, "ωB97M-V": 199.6, "Hartree–Fock": 201.0, "MP2": 199.7, "CCSD(T)": 199.9, "ZBL": 195.6, "Kr–C": 242.0, "Molière": 254.6}, {"distance_Å": 0.6, "r²SCAN": 111.3, "LDA": 109.4, "PBE0": 111.2, "ωB97M-V": 111.7, "Hartree–Fock": 112.8, "MP2": 111.7, "CCSD(T)": 111.9, "ZBL": 118.5, "Kr–C": 151.0, "Molière": 167.4}, {"distance_Å": 0.7, "r²SCAN": 65.9, "LDA": 64.25, "PBE0": 65.79, "ωB97M-V": 66.22, "Hartree–Fock": 67.11, "MP2": 66.17, "CCSD(T)": 66.35, "ZBL": 75.47, "Kr–C": 98.4, "Molière": 114.8}, {"distance_Å": 0.8, "r²SCAN": 41.36, "LDA": 39.64, "PBE0": 41.29, "ωB97M-V": 41.38, "Hartree–Fock": 42.54, "MP2": 41.69, "CCSD(T)": 41.76, "ZBL": 49.9, "Kr–C": 66.36, "Molière": 80.97}, {"distance_Å": 0.9, "r²SCAN": 27.12, "LDA": 25.62, "PBE0": 27.06, "ωB97M-V": 27.1, "Hartree–Fock": 28.72, "MP2": 27.42, "CCSD(T)": 27.5, "ZBL": 33.97, "Kr–C": 46.0, "Molière": 58.28}, {"distance_Å": 1.0, "r²SCAN": 18.57, "LDA": 17.29, "PBE0": 18.54, "ωB97M-V": 18.55, "Hartree–Fock": 20.45, "MP2": 18.89, "CCSD(T)": 18.94, "ZBL": 23.67, "Kr–C": 32.62, "Molière": 42.57}, {"distance_Å": 1.1, "r²SCAN": 13.05, "LDA": 11.96, "PBE0": 13.04, "ωB97M-V": 13.02, "Hartree–Fock": 14.96, "MP2": 13.37, "CCSD(T)": 13.4, "ZBL": 16.8, "Kr–C": 23.57, "Molière": 31.45}, {"distance_Å": 1.2, "r²SCAN": 9.227, "LDA": 8.272, "PBE0": 9.217, "ωB97M-V": 9.161, "Hartree–Fock": 11.02, "MP2": 9.521, "CCSD(T)": 9.522, "ZBL": 12.12, "Kr–C": 17.3, "Molière": 23.45}, {"distance_Å": 1.3, "r²SCAN": 6.446, "LDA": 5.596, "PBE0": 6.426, "ωB97M-V": 6.345, "Hartree–Fock": 8.11, "MP2": 6.693, "CCSD(T)": 6.664, "ZBL": 8.866, "Kr–C": 12.87, "Molière": 17.61}, {"distance_Å": 1.4, "r²SCAN": 4.193, "LDA": 3.363, "PBE0": 4.242, "ωB97M-V": 4.272, "Hartree–Fock": 5.613, "MP2": 4.433, "CCSD(T)": 4.522, "ZBL": 6.563, "Kr–C": 9.675, "Molière": 13.31}, {"distance_Å": 1.5, "r²SCAN": 2.117, "LDA": 1.409, "PBE0": 2.176, "ωB97M-V": 2.258, "Hartree–Fock": 3.333, "MP2": 2.294, "CCSD(T)": 2.383, "ZBL": 4.911, "Kr–C": 7.342, "Molière": 10.11}, {"distance_Å": 1.6, "r²SCAN": 0.584, "LDA": -0.011, "PBE0": 0.663, "ωB97M-V": 0.729, "Hartree–Fock": 1.674, "MP2": 0.737, "CCSD(T)": 0.828, "ZBL": 3.712, "Kr–C": 5.615, "Molière": 7.711}, {"distance_Å": 1.8, "r²SCAN": -1.227, "LDA": -1.659, "PBE0": -1.108, "ωB97M-V": -1.055, "Hartree–Fock": -0.265, "MP2": -1.069, "CCSD(T)": -0.98, "ZBL": 2.178, "Kr–C": 3.347, "Molière": 4.54}, {"distance_Å": 2.0, "r²SCAN": -1.985, "LDA": -2.323, "PBE0": -1.841, "ωB97M-V": -1.795, "Hartree–Fock": -1.077, "MP2": -1.806, "CCSD(T)": -1.724, "ZBL": 1.321, "Kr–C": 2.034, "Molière": 2.707}], "closest_approach": {"about": "The turning point of a head-on collision with that energy in the centre-of-mass frame, by interpolating each method's energies.", "values": [{"energy_eV": 1, "distance_Å": {"r²SCAN": 1.569, "LDA": 1.525, "PBE0": 1.574, "ωB97M-V": 1.579, "Hartree–Fock": 1.653, "MP2": 1.58, "CCSD(T)": 1.587, "ZBL": 2.116, "Kr–C": 2.295, "Molière": 2.396}, "formulas'_errors_in_%_of_r²SCAN's_distance": {"ZBL": 34.9, "Kr–C": 46.3, "Molière": 52.7}, "of_the_methods_but_Hartree–Fock": {"spread_in_%_of_r²SCAN's_distance": 3.9, "against_ZBL": "all stop the atoms closer together"}}, {"energy_eV": 3, "distance_Å": {"r²SCAN": 1.455, "LDA": 1.417, "PBE0": 1.457, "ωB97M-V": 1.461, "Hartree–Fock": 1.518, "MP2": 1.464, "CCSD(T)": 1.469, "ZBL": 1.678, "Kr–C": 1.843, "Molière": 1.96}, "formulas'_errors_in_%_of_r²SCAN's_distance": {"ZBL": 15.4, "Kr–C": 26.7, "Molière": 34.7}, "of_the_methods_but_Hartree–Fock": {"spread_in_%_of_r²SCAN's_distance": 3.5, "against_ZBL": "all stop the atoms closer together"}}, {"energy_eV": 10, "distance_Å": {"r²SCAN": 1.177, "LDA": 1.149, "PBE0": 1.177, "ωB97M-V": 1.175, "Hartree–Fock": 1.232, "MP2": 1.186, "CCSD(T)": 1.186, "ZBL": 1.261, "Kr–C": 1.388, "Molière": 1.504}, "formulas'_errors_in_%_of_r²SCAN's_distance": {"ZBL": 7.1, "Kr–C": 18.0, "Molière": 27.8}, "of_the_methods_but_Hartree–Fock": {"spread_in_%_of_r²SCAN's_distance": 3.1, "against_ZBL": "all stop the atoms closer together"}}, {"energy_eV": 30, "distance_Å": {"r²SCAN": 0.875, "LDA": 0.863, "PBE0": 0.875, "ωB97M-V": 0.875, "Hartree–Fock": 0.888, "MP2": 0.878, "CCSD(T)": 0.878, "ZBL": 0.934, "Kr–C": 1.025, "Molière": 1.116}, "formulas'_errors_in_%_of_r²SCAN's_distance": {"ZBL": 6.7, "Kr–C": 17.2, "Molière": 27.5}, "of_the_methods_but_Hartree–Fock": {"spread_in_%_of_r²SCAN's_distance": 1.8, "against_ZBL": "all stop the atoms closer together"}}, {"energy_eV": 100, "distance_Å": {"r²SCAN": 0.62, "LDA": 0.616, "PBE0": 0.619, "ωB97M-V": 0.62, "Hartree–Fock": 0.622, "MP2": 0.62, "CCSD(T)": 0.621, "ZBL": 0.637, "Kr–C": 0.696, "Molière": 0.739}, "formulas'_errors_in_%_of_r²SCAN's_distance": {"ZBL": 2.7, "Kr–C": 12.3, "Molière": 19.2}, "of_the_methods_but_Hartree–Fock": {"spread_in_%_of_r²SCAN's_distance": 0.7, "against_ZBL": "all stop the atoms closer together"}}, {"energy_eV": 300, "distance_Å": {"r²SCAN": 0.4345, "LDA": 0.4331, "PBE0": 0.4344, "ωB97M-V": 0.4347, "Hartree–Fock": 0.4355, "MP2": 0.4348, "CCSD(T)": 0.4349, "ZBL": 0.4234, "Kr–C": 0.4579, "Molière": 0.4643}, "formulas'_errors_in_%_of_r²SCAN's_distance": {"ZBL": -2.5, "Kr–C": 5.4, "Molière": 6.9}, "of_the_methods_but_Hartree–Fock": {"spread_in_%_of_r²SCAN's_distance": 0.4, "against_ZBL": "all stop the atoms farther apart"}}, {"energy_eV": 1000, "distance_Å": {"r²SCAN": 0.258, "LDA": 0.2574, "PBE0": 0.258, "ωB97M-V": 0.2581, "Hartree–Fock": 0.2584, "MP2": 0.2581, "CCSD(T)": 0.2581, "ZBL": 0.2484, "Kr–C": 0.2628, "Molière": 0.258}, "formulas'_errors_in_%_of_r²SCAN's_distance": {"ZBL": -3.7, "Kr–C": 1.8, "Molière": 0.0}, "of_the_methods_but_Hartree–Fock": {"spread_in_%_of_r²SCAN's_distance": 0.3, "against_ZBL": "all stop the atoms farther apart"}}, {"energy_eV": 3000, "distance_Å": {"r²SCAN": 0.1402, "LDA": 0.14, "PBE0": 0.1402, "ωB97M-V": 0.1402, "Hartree–Fock": 0.1403, "MP2": 0.1402, "CCSD(T)": 0.1402, "ZBL": 0.1368, "Kr–C": 0.1427, "Molière": 0.1389}, "formulas'_errors_in_%_of_r²SCAN's_distance": {"ZBL": -2.4, "Kr–C": 1.8, "Molière": -0.9}, "of_the_methods_but_Hartree–Fock": {"spread_in_%_of_r²SCAN's_distance": 0.1, "against_ZBL": "all stop the atoms farther apart"}}]}, "momentum_transfer_cross_section": {"about": "The classical scattering integral of 1 − cos θ over the impact area, at that energy in the centre-of-mass frame, by our own quadrature. A calculated curve counts only where it's positive, so the pair's attraction is left out. The nuclear stopping is the energy that the moving atom loses to one at rest, integrated over the impact area, and so is that area times half its loss in a head-on collision. It's for the elements' mean masses, and leaves out electronic stopping.", "values": [{"energy_eV": 100, "area_Å²": {"r²SCAN": 1.52, "LDA": 1.49, "PBE0": 1.52, "ωB97M-V": 1.52, "Hartree–Fock": 1.54, "MP2": 1.52, "CCSD(T)": 1.53, "ZBL": 1.65, "Kr–C": 1.98, "Molière": 2.3}, "formulas'_errors_in_%_of_r²SCAN's_area": {"ZBL": 8.6, "Kr–C": 30.5, "Molière": 51.5}, "nuclear_stopping": {"C on Na": {"energy_in_the_laboratory_eV": 152, "eV_Å²": {"r²SCAN": 104.0, "ZBL": 113.0}}, "Na on C": {"energy_in_the_laboratory_eV": 291, "eV_Å²": {"r²SCAN": 200.0, "ZBL": 217.0}}}}, {"energy_eV": 300, "area_Å²": {"r²SCAN": 0.773, "LDA": 0.768, "PBE0": 0.773, "ωB97M-V": 0.775, "Hartree–Fock": 0.777, "MP2": 0.775, "CCSD(T)": 0.775, "ZBL": 0.771, "Kr–C": 0.913, "Molière": 0.986}, "formulas'_errors_in_%_of_r²SCAN's_area": {"ZBL": -0.3, "Kr–C": 18.1, "Molière": 27.5}, "nuclear_stopping": {"C on Na": {"energy_in_the_laboratory_eV": 457, "eV_Å²": {"r²SCAN": 159.0, "ZBL": 159.0}}, "Na on C": {"energy_in_the_laboratory_eV": 874, "eV_Å²": {"r²SCAN": 305.0, "ZBL": 304.0}}}}, {"energy_eV": 1000, "area_Å²": {"r²SCAN": 0.314, "LDA": 0.312, "PBE0": 0.314, "ωB97M-V": 0.314, "Hartree–Fock": 0.315, "MP2": 0.314, "CCSD(T)": 0.315, "ZBL": 0.29, "Kr–C": 0.332, "Molière": 0.33}, "formulas'_errors_in_%_of_r²SCAN's_area": {"ZBL": -7.6, "Kr–C": 5.7, "Molière": 5.0}, "nuclear_stopping": {"C on Na": {"energy_in_the_laboratory_eV": 1522, "eV_Å²": {"r²SCAN": 216.0, "ZBL": 199.0}}, "Na on C": {"energy_in_the_laboratory_eV": 2914, "eV_Å²": {"r²SCAN": 412.0, "ZBL": 381.0}}}}, {"energy_eV": 3000, "area_Å²": {"r²SCAN": 0.106, "LDA": 0.105, "PBE0": 0.106, "ωB97M-V": 0.106, "Hartree–Fock": 0.106, "MP2": 0.106, "CCSD(T)": 0.106, "ZBL": 0.0995, "Kr–C": 0.11, "Molière": 0.106}, "formulas'_errors_in_%_of_r²SCAN's_area": {"ZBL": -5.7, "Kr–C": 4.3, "Molière": 0.1}, "nuclear_stopping": {"C on Na": {"energy_in_the_laboratory_eV": 4567, "eV_Å²": {"r²SCAN": 217.0, "ZBL": 205.0}}, "Na on C": {"energy_in_the_laboratory_eV": 8742, "eV_Å²": {"r²SCAN": 416.0, "ZBL": 392.0}}}}]}, "electronic_states": {"about": "In r²SCAN. The screening is the energy as a share of the bare nuclei's repulsion. The spin is the excess of electrons with one spin over those with the other, or 2S. Where S² is well over S(S + 1), the determinant mixes several spin states, and its spin needn't be the true ground state's. Other methods' spins are given where their lowest configuration's differs. A dipole is positive if the second atom's end is. The next configuration's energy is over the lowest's, and is given only where one that was run lies within 1 eV. It has to differ in its numbers of σ, π, δ or φ electrons, or of doubly filled orbitals.", "values": [{"distance_Å": 0.07, "screening": 0.638, "electrons": "10 σ, 7 π", "spin": 1, "S²": 0.76, "highest_filled_level_eV": -7.69, "dipole_D": -0.62, "starts_tried": 4}, {"distance_Å": 0.1, "screening": 0.544, "electrons": "10 σ, 7 π", "spin": 1, "S²": 0.76, "highest_filled_level_eV": -7.35, "dipole_D": -1.04, "starts_tried": 5}, {"distance_Å": 0.125, "screening": 0.478, "electrons": "10 σ, 7 π", "spin": 1, "S²": 0.76, "highest_filled_level_eV": -7.23, "dipole_D": -1.33, "starts_tried": 6}, {"distance_Å": 0.15, "screening": 0.422, "electrons": "10 σ, 7 π", "spin": 1, "S²": 0.77, "highest_filled_level_eV": -7.17, "dipole_D": -1.56, "starts_tried": 7}, {"distance_Å": 0.2, "screening": 0.337, "electrons": "10 σ, 7 π", "spin": 1, "S²": 0.78, "highest_filled_level_eV": -7.06, "dipole_D": -1.84, "starts_tried": 7}, {"distance_Å": 0.25, "screening": 0.28, "electrons": "11 σ, 6 π", "spin": 3, "S²": 3.76, "highest_filled_level_eV": -5.52, "dipole_D": -2.72, "next_configuration_eV": 0.51, "starts_tried": 12}, {"distance_Å": 0.3, "screening": 0.233, "electrons": "11 σ, 6 π", "spin": 3, "S²": 3.75, "highest_filled_level_eV": -5.5, "dipole_D": -1.12, "starts_tried": 11}, {"distance_Å": 0.35, "screening": 0.193, "electrons": "11 σ, 6 π", "spin": 3, "S²": 3.75, "highest_filled_level_eV": -5.23, "dipole_D": -0.9, "starts_tried": 8}, {"distance_Å": 0.4, "screening": 0.158, "electrons": "11 σ, 6 π", "spin": 3, "S²": 3.75, "highest_filled_level_eV": -5.11, "dipole_D": -0.52, "starts_tried": 10}, {"distance_Å": 0.45, "screening": 0.129, "electrons": "11 σ, 6 π", "spin": 3, "S²": 3.75, "highest_filled_level_eV": -5.06, "dipole_D": -0.15, "starts_tried": 11}, {"distance_Å": 0.5, "screening": 0.105, "electrons": "11 σ, 6 π", "spin": 3, "S²": 3.75, "highest_filled_level_eV": -4.85, "dipole_D": 0.03, "starts_tried": 12}, {"distance_Å": 0.6, "screening": 0.0703, "electrons": "11 σ, 6 π", "spin": 3, "S²": 3.75, "highest_filled_level_eV": -4.14, "dipole_D": -0.2, "starts_tried": 12}, {"distance_Å": 0.7, "screening": 0.0485, "electrons": "11 σ, 6 π", "spin": 3, "S²": 3.76, "highest_filled_level_eV": -3.78, "dipole_D": -0.54, "next_configuration_eV": 0.58, "starts_tried": 11}, {"distance_Å": 0.8, "screening": 0.0348, "electrons": "10 σ, 7 π", "spin": 1, "S²": 0.77, "highest_filled_level_eV": -2.88, "dipole_D": 6.21, "spin_in_other_methods": {"Hartree–Fock": 3}, "next_configuration_eV": 0.1, "starts_tried": 11}, {"distance_Å": 0.9, "screening": 0.0257, "electrons": "10 σ, 7 π", "spin": 1, "S²": 0.77, "highest_filled_level_eV": -3.09, "dipole_D": 6.27, "spin_in_other_methods": {"Hartree–Fock": 3}, "next_configuration_eV": 0.58, "starts_tried": 11}, {"distance_Å": 1.0, "screening": 0.0195, "electrons": "10 σ, 7 π", "spin": 1, "S²": 0.76, "highest_filled_level_eV": -3.22, "dipole_D": 6.22, "spin_in_other_methods": {"Hartree–Fock": 3}, "next_configuration_eV": 0.86, "starts_tried": 10}, {"distance_Å": 1.1, "screening": 0.0151, "electrons": "10 σ, 7 π", "spin": 1, "S²": 0.76, "highest_filled_level_eV": -3.25, "dipole_D": 6.11, "next_configuration_eV": 0.96, "starts_tried": 10}, {"distance_Å": 1.2, "screening": 0.0117, "electrons": "10 σ, 7 π", "spin": 1, "S²": 0.76, "highest_filled_level_eV": -3.22, "dipole_D": 5.95, "next_configuration_eV": 0.82, "starts_tried": 10}, {"distance_Å": 1.3, "screening": 0.00882, "electrons": "10 σ, 7 π", "spin": 1, "S²": 0.76, "highest_filled_level_eV": -3.16, "dipole_D": 5.81, "next_configuration_eV": 0.4, "starts_tried": 10}, {"distance_Å": 1.4, "screening": 0.00618, "electrons": "11 σ, 6 π", "spin": 3, "S²": 3.76, "highest_filled_level_eV": -3.48, "dipole_D": 3.8, "spin_in_other_methods": {"ωB97M-V": 1}, "next_configuration_eV": 0.21, "starts_tried": 12}, {"distance_Å": 1.5, "screening": 0.00334, "electrons": "11 σ, 6 π", "spin": 3, "S²": 3.76, "highest_filled_level_eV": -3.59, "dipole_D": 4.94, "next_configuration_eV": 0.81, "starts_tried": 13}, {"distance_Å": 1.6, "screening": 0.000982, "electrons": "11 σ, 6 π", "spin": 3, "S²": 3.75, "highest_filled_level_eV": -3.75, "dipole_D": 5.6, "starts_tried": 12}, {"distance_Å": 1.8, "screening": -0.00232, "electrons": "11 σ, 6 π", "spin": 3, "S²": 3.75, "highest_filled_level_eV": -4.02, "dipole_D": 6.35, "starts_tried": 12}, {"distance_Å": 2.0, "screening": -0.00418, "electrons": "11 σ, 6 π", "spin": 3, "S²": 3.75, "highest_filled_level_eV": -3.97, "dipole_D": 6.94, "starts_tried": 12}]}, "convergence_with_the_basis": [{"distance_Å": 0.15, "r²SCAN_eV": {"double_zeta": 2676.3, "triple_zeta": 2670.6, "quadruple_zeta": 2670.4}, "triple_over_quadruple_in_%": 0.0}, {"distance_Å": 0.45, "r²SCAN_eV": {"double_zeta": 273.8, "triple_zeta": 271.7, "quadruple_zeta": 271.6}, "triple_over_quadruple_in_%": 0.1}, {"distance_Å": 0.9, "r²SCAN_eV": {"double_zeta": 27.62, "triple_zeta": 27.12, "quadruple_zeta": 27.08}, "triple_over_quadruple_in_%": 0.2}, {"distance_Å": 1.5, "r²SCAN_eV": {"double_zeta": 2.129, "triple_zeta": 2.117, "quadruple_zeta": 2.116}, "triple_over_quadruple_in_%": 0.1}], "against_VASP": {"about": "How close VASP's PAW files can come. These are other runs than those above: r²SCAN without spin and with Fermi smearing of 0.3 eV, for the pair and its atoms, so that both codes treat spin and occupations alike. The values are free energies. VASP had its PBE-made files, a cubic box of 11 Å and the stated cutoff. Its error is against PySCF with all electrons, and includes those of its frozen cores, its overlapping spheres, its cutoff and its box, and that of PySCF's basis. The box's reached 3.5% in tests with Cs, at 3 eV. VASP's error is given as a percentage only where the all-electron repulsion is over 3 eV. A null is a run that didn't converge or finish, as VASP's may not where its spheres overlap far.", "values": [{"distance_Å": 0.45, "all_electrons_eV": 271.7, "VASP_eV": {"C and Na at 400 eV": 62.95, "C and Na_pv at 400 eV": 272.1, "C_h_GW and Na_sv_GW at 900 eV": 316.4}, "error_in_%": {"C and Na at 400 eV": -76.8, "C and Na_pv at 400 eV": 0.2, "C_h_GW and Na_sv_GW at 900 eV": 16.5}}, {"distance_Å": 0.5, "all_electrons_eV": 199.1, "VASP_eV": {"C and Na at 400 eV": 51.67, "C and Na_pv at 400 eV": 205.8, "C_h_GW and Na_sv_GW at 900 eV": 235.8}, "error_in_%": {"C and Na at 400 eV": -74.0, "C and Na_pv at 400 eV": 3.3, "C_h_GW and Na_sv_GW at 900 eV": 18.4}}, {"distance_Å": 0.6, "all_electrons_eV": 111.2, "VASP_eV": {"C and Na at 400 eV": 38.14, "C and Na_pv at 400 eV": 119.4, "C_h_GW and Na_sv_GW at 900 eV": 132.9}, "error_in_%": {"C and Na at 400 eV": -65.7, "C and Na_pv at 400 eV": 7.5, "C_h_GW and Na_sv_GW at 900 eV": 19.6}}, {"distance_Å": 0.7, "all_electrons_eV": 65.32, "VASP_eV": {"C and Na at 400 eV": 31.18, "C and Na_pv at 400 eV": 70.25, "C_h_GW and Na_sv_GW at 900 eV": 76.58}, "error_in_%": {"C and Na at 400 eV": -52.3, "C and Na_pv at 400 eV": 7.5, "C_h_GW and Na_sv_GW at 900 eV": 17.2}}, {"distance_Å": 0.8, "all_electrons_eV": 40.4, "VASP_eV": {"C and Na at 400 eV": 26.27, "C and Na_pv at 400 eV": 42.55, "C_h_GW and Na_sv_GW at 900 eV": 45.62}, "error_in_%": {"C and Na at 400 eV": -35.0, "C and Na_pv at 400 eV": 5.3, "C_h_GW and Na_sv_GW at 900 eV": 12.9}}, {"distance_Å": 0.9, "all_electrons_eV": 26.22, "VASP_eV": {"C and Na at 400 eV": 21.42, "C and Na_pv at 400 eV": 27.12, "C_h_GW and Na_sv_GW at 900 eV": 28.59}, "error_in_%": {"C and Na at 400 eV": -18.3, "C and Na_pv at 400 eV": 3.4, "C_h_GW and Na_sv_GW at 900 eV": 9.0}}, {"distance_Å": 1.0, "all_electrons_eV": 17.69, "VASP_eV": {"C and Na at 400 eV": 16.7, "C and Na_pv at 400 eV": 18.21, "C_h_GW and Na_sv_GW at 900 eV": 18.84}, "error_in_%": {"C and Na at 400 eV": -5.6, "C and Na_pv at 400 eV": 2.9, "C_h_GW and Na_sv_GW at 900 eV": 6.5}}, {"distance_Å": 1.1, "all_electrons_eV": 12.18, "VASP_eV": {"C and Na at 400 eV": 12.48, "C and Na_pv at 400 eV": 12.55, "C_h_GW and Na_sv_GW at 900 eV": 12.8}, "error_in_%": {"C and Na at 400 eV": 2.5, "C and Na_pv at 400 eV": 3.1, "C_h_GW and Na_sv_GW at 900 eV": 5.1}}, {"distance_Å": 1.2, "all_electrons_eV": 8.333, "VASP_eV": {"C and Na at 400 eV": 8.918, "C and Na_pv at 400 eV": 8.594, "C_h_GW and Na_sv_GW at 900 eV": 8.738}, "error_in_%": {"C and Na at 400 eV": 7.0, "C and Na_pv at 400 eV": 3.1, "C_h_GW and Na_sv_GW at 900 eV": 4.9}}, {"distance_Å": 1.3, "all_electrons_eV": 5.532, "VASP_eV": {"C and Na at 400 eV": 6.047, "C and Na_pv at 400 eV": 5.698, "C_h_GW and Na_sv_GW at 900 eV": 5.848}, "error_in_%": {"C and Na at 400 eV": 9.3, "C and Na_pv at 400 eV": 3.0, "C_h_GW and Na_sv_GW at 900 eV": 5.7}}, {"distance_Å": 1.4, "all_electrons_eV": 3.471, "VASP_eV": {"C and Na at 400 eV": 3.836, "C and Na_pv at 400 eV": 3.567, "C_h_GW and Na_sv_GW at 900 eV": 3.744}, "error_in_%": {"C and Na at 400 eV": 10.5, "C and Na_pv at 400 eV": 2.8, "C_h_GW and Na_sv_GW at 900 eV": 7.8}}, {"distance_Å": 1.5, "all_electrons_eV": 1.966, "VASP_eV": {"C and Na at 400 eV": 2.195, "C and Na_pv at 400 eV": 2.031, "C_h_GW and Na_sv_GW at 900 eV": 2.205}}, {"distance_Å": 1.6, "all_electrons_eV": 0.855, "VASP_eV": {"C and Na at 400 eV": 0.99, "C and Na_pv at 400 eV": 0.905, "C_h_GW and Na_sv_GW at 900 eV": 1.06}}]}, "run_times": ["a free atom's levels in PySCF, in r²SCAN and then Hartree–Fock, to choose its frozen core, 2 runs (1 atoms): 2 to 3 s each on 16 vCPUs (AMD EPYC).", "all-electron runs of a free atom in PySCF: a search of its configurations in r²SCAN, and then LDA, PBE0, ωB97M-V, Hartree–Fock, MP2 and CCSD(T), 2 runs (1 atoms): 6 to 11 s each on 16 vCPUs (AMD EPYC).", "all-electron runs of the pair at each distance in PySCF: a search of its configurations in r²SCAN, and then LDA, PBE0, ωB97M-V, Hartree–Fock, MP2 and CCSD(T) (2 atoms): 464 s on 16 vCPUs (Intel Xeon).", "a search of the pair's configurations, in all-electron Hartree–Fock in PySCF (2 atoms): 52 s on 16 vCPUs (AMD EPYC).", "all-electron r²SCAN single points without spin in PySCF, of the pair and its atoms (2 atoms): 16 s on 16 vCPUs (AMD EPYC)."]}